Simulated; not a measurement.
{"formula": "Tl2Te3", "space_group": "Cc", "property": "the gap and the moments in a hybrid functional", "method": {"name": "a hybrid functional, starting from the crystal as relaxed in r²SCAN+rVV10", "program": "dft", "settings": {"hybrid": "r2SCAN0"}, "run_in": "r²SCAN0", "as_run": ["The DFT code calculated the crystal as relaxed in r²SCAN+rVV10, with no atom moved, in r²SCAN0, which has 25% exact exchange at every range, with the rest of exchange and correlation from r²SCAN."], "in_general": "Bands and any moments are made self-consistent in the hybrid from the ground state's magnetic order, with atoms held and without spin–orbit coupling. The less a crystal screens, the more exact exchange it needs. In our tests against 125 nonmagnetic solids' measured gaps, HSE06 was mostly nearer where PBE0 gave under 5 eV, which averaged 0.5 too wide. PBE0 was nearer above. Beyond 6.5 eV both fell short. The DFT code gives the levels and the moments, and our own scripts find the band edges among them.", "caveats": ["Spin–orbit coupling, which is left out, may narrow this gap. In our tests on 202 insulators with thallium, pooled over methods from PBE and r²SCAN to hybrids and G₀W₀, it took 0.15 eV off the gap in the median, and up to 1.0."]}, "notes": ["The DFT code calculated the crystal as relaxed in r²SCAN+rVV10, with no atom moved, in r²SCAN0, which has 25% exact exchange at every range, with the rest of exchange and correlation from r²SCAN."], "structure": {"cell": {"a": 12.005, "b": 6.732, "c": 10.298, "beta": 123}, "sites": [["Tl", "4a", 0, 0.0127, 0], ["Tl", "4a", 0.0747, 0.4112, 0.7403], ["Te", "4a", 0.266, 0.2326, 0.5206], ["Te", "4a", 0.2852, 0.3537, 0.1375], ["Te", "4a", 0.3308, 0.0511, 0.8013]], "relaxed_in": "r²SCAN+rVV10", "starting_structure": "a calculated one from the Materials Project"}, "values": {"band_gap_by_r²SCAN0_in_eV": 1.39}, "notes_on_the_results": {"notes": ["Band gap (r²SCAN0): 1.39 eV, indirect, from a point near k = (0.42, 0, −0.56) to a point near k = (0, 0.44, 0). The least direct gap is 1.89 eV, at a point near k = (0.15, 0.54, −0.01). Spin–orbit coupling, which is left out, may narrow this gap. In our tests on 202 insulators with thallium, pooled over methods from PBE and r²SCAN to hybrids and G₀W₀, it took 0.15 eV off the gap in the median, and up to 1.0. r²SCAN+rVV10's own gap is 0.51 eV, and its least direct gap is 0.86 eV. Here k is in the reciprocal axes of the conventional cell."]}, "run_times": {"this_calculation": ["r²SCAN0 single point (10 atoms, 48 k-points): 99 s on 16 vCPUs (Intel Xeon).", "r²SCAN0 single point with band energies (10 atoms, 48 k-points, bands at 12 k-points): 2.7 min on 16 vCPUs (Intel Xeon).", "Together these used 69 vCPU-minutes."]}}